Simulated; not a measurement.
{"series": "Wet etching by H₂SO₅, as an oxidant, with 3 further water molecules: Si–H, with OH or GeH₃ on the centre", "what_changes": "the number of GeH₃ groups on the centre", "about": "These values are gathered from the members' own records, and the series may have further members that aren't given here. A pair of members is compared in the methods that have both. The methods disagree on it if two put it in opposite orders, each by more than any stated margin, and it's otherwise too close to tell if one is within that margin. Signs are counted likewise. A percentage is null where the mean size is within the margin. Agreement between methods doesn't show that they're right.", "quantities": [{"quantity": "the free-energy barrier at 25 °C, in kJ/mol, as the largest rise from the separate reactants, their complex or an intermediate", "methods_and_checks": ["Each cluster is a free molecule, whose name gives the bond that breaks after a dash, or as atoms 1 and 2 of its SMILES, and one step's rate isn't a film's etch rate. The functionals' values are def2-TZVPD single points by PySCF 2.15.1, in SMD water unless another continuum is named, on B3LYP-D4's structures, which a learned potential proposed, and with B3LYP-D4's vibrations. Any CCSD(T) is Psi4 1.11's DLPNO, with MP2's correction to the basis limit and ωB97M-V's solvation. The separate reactants are the cluster alone, and the etchant with its waters, each at 1 mol/L but for water, which is pure. Every method's barrier is along the path whose top is the lowest found by ωB97M-V, though it may start from a minimum beside that path, and every method's highest free energy is on that same path, which needn't be the lowest by the other methods. These calculations missed their check against measurements. ωB97M-V's barriers are 13 kJ/mol (17%) off on average for molecules in water, and order 49 of 53 clearly different pairs rightly, but its differences are about as far off as the measured ones are large. Against films' etch rates it's 27 kJ/mol (30%) off for Si, Ge and their compounds, and 44 (54%) too low for metals' oxides. It orders only 24 of 35 clear pairs of films rightly, and wrongly makes nitride faster than silica in dilute HF, and Ge slower than Si in H₂O₂.", "In our oxidations by peroxides, ωB97M-V is on average 14 kJ/mol (about 12% of the barrier) above CCSD(T) at 100 highest saddles whose O–O is over 1.7 Å, by up to 49, but on average level with it at 292 shorter ones. So a barrier with a long O–O is probably too high, and its choice between two mechanisms with unlike O–O lengths is unreliable.", "The products' complex is the lowest oxidised form that was found, which may lie further steps beyond the last saddle.", "The etchant's parts start together, and the cost of bringing them together from a dilute bath is left out."], "members": [{"member": "Si(OH)₃–H", "note": "Oxidation in several steps. Its zero leaves out the coming together of HSO₅⁻ and H₃O⁺ from a dilute bath, whose free energy is +20 kJ/mol by ωB97M-V at 1 mol/L, from three waters round each.", "ωB97M-V": 100.1, "PBE0-D3(BJ)": 77.4, "r²SCAN-D4": 47.7, "LC-ωPBE-D3(BJ)": 111.7, "ωB97M-V in C-PCM": 100.6}, {"member": "Si(GeH₃)₃–H", "note": "Oxidation in one step. Its zero leaves out the coming together of HSO₅⁻ and H₃O⁺ from a dilute bath, whose free energy is +20 kJ/mol by ωB97M-V at 1 mol/L, from three waters round each. Its record lists a doubt.", "ωB97M-V": 135.8, "PBE0-D3(BJ)": 103.2, "r²SCAN-D4": 72.8, "LC-ωPBE-D3(BJ)": 150.4, "ωB97M-V in C-PCM": 155.4}], "agreement": {"margin": 4.0, "all methods": {"on_each_member's_sign": {"agree": 2, "disagree": 0}, "on_each_pair's_order": {"agree": 1, "disagree": 0}}, "PBE0-D3(BJ) against ωB97M-V": {"on_each_member's_sign": {"agree": 2, "disagree": 0}, "on_each_pair's_order": {"agree": 1, "disagree": 0}, "mean_difference": -27.6, "mean_absolute_difference_as_percent_of_the_mean_size": 23.4, "mean_absolute_difference_in_changes_between_members_as_percent_of_their_mean_size": 27.7}, "r²SCAN-D4 against ωB97M-V": {"on_each_member's_sign": {"agree": 2, "disagree": 0}, "on_each_pair's_order": {"agree": 1, "disagree": 0}, "mean_difference": -57.7, "mean_absolute_difference_as_percent_of_the_mean_size": 48.9, "mean_absolute_difference_in_changes_between_members_as_percent_of_their_mean_size": 29.7}, "LC-ωPBE-D3(BJ) against ωB97M-V": {"on_each_member's_sign": {"agree": 2, "disagree": 0}, "on_each_pair's_order": {"agree": 1, "disagree": 0}, "mean_difference": 13.1, "mean_absolute_difference_as_percent_of_the_mean_size": 11.1, "mean_absolute_difference_in_changes_between_members_as_percent_of_their_mean_size": 8.4}, "ωB97M-V in C-PCM against ωB97M-V": {"on_each_member's_sign": {"agree": 2, "disagree": 0}, "on_each_pair's_order": {"agree": 1, "disagree": 0}, "mean_difference": 10.0, "mean_absolute_difference_as_percent_of_the_mean_size": 8.5, "mean_absolute_difference_in_changes_between_members_as_percent_of_their_mean_size": 53.5}}}, {"quantity": "the path's highest free energy above the separate reactants at 25 °C, in kJ/mol", "methods_and_checks": ["Each cluster is a free molecule, whose name gives the bond that breaks after a dash, or as atoms 1 and 2 of its SMILES, and one step's rate isn't a film's etch rate. The functionals' values are def2-TZVPD single points by PySCF 2.15.1, in SMD water unless another continuum is named, on B3LYP-D4's structures, which a learned potential proposed, and with B3LYP-D4's vibrations. Any CCSD(T) is Psi4 1.11's DLPNO, with MP2's correction to the basis limit and ωB97M-V's solvation. The separate reactants are the cluster alone, and the etchant with its waters, each at 1 mol/L but for water, which is pure. Every method's barrier is along the path whose top is the lowest found by ωB97M-V, though it may start from a minimum beside that path, and every method's highest free energy is on that same path, which needn't be the lowest by the other methods. These calculations missed their check against measurements. ωB97M-V's barriers are 13 kJ/mol (17%) off on average for molecules in water, and order 49 of 53 clearly different pairs rightly, but its differences are about as far off as the measured ones are large. Against films' etch rates it's 27 kJ/mol (30%) off for Si, Ge and their compounds, and 44 (54%) too low for metals' oxides. It orders only 24 of 35 clear pairs of films rightly, and wrongly makes nitride faster than silica in dilute HF, and Ge slower than Si in H₂O₂.", "In our oxidations by peroxides, ωB97M-V is on average 14 kJ/mol (about 12% of the barrier) above CCSD(T) at 100 highest saddles whose O–O is over 1.7 Å, by up to 49, but on average level with it at 292 shorter ones. So a barrier with a long O–O is probably too high, and its choice between two mechanisms with unlike O–O lengths is unreliable.", "The products' complex is the lowest oxidised form that was found, which may lie further steps beyond the last saddle.", "The etchant's parts start together, and the cost of bringing them together from a dilute bath is left out."], "members": [{"member": "Si(OH)₃–H", "ωB97M-V": 100.1, "PBE0-D3(BJ)": 77.4, "r²SCAN-D4": 47.7, "LC-ωPBE-D3(BJ)": 111.7, "ωB97M-V in C-PCM": 100.6}, {"member": "Si(GeH₃)₃–H", "ωB97M-V": 135.8, "PBE0-D3(BJ)": 103.2, "r²SCAN-D4": 72.8, "LC-ωPBE-D3(BJ)": 150.4, "ωB97M-V in C-PCM": 155.4}], "agreement": {"margin": 4.0, "all methods": {"on_each_member's_sign": {"agree": 2, "disagree": 0}, "on_each_pair's_order": {"agree": 1, "disagree": 0}}, "PBE0-D3(BJ) against ωB97M-V": {"on_each_member's_sign": {"agree": 2, "disagree": 0}, "on_each_pair's_order": {"agree": 1, "disagree": 0}, "mean_difference": -27.6, "mean_absolute_difference_as_percent_of_the_mean_size": 23.4, "mean_absolute_difference_in_changes_between_members_as_percent_of_their_mean_size": 27.7}, "r²SCAN-D4 against ωB97M-V": {"on_each_member's_sign": {"agree": 2, "disagree": 0}, "on_each_pair's_order": {"agree": 1, "disagree": 0}, "mean_difference": -57.7, "mean_absolute_difference_as_percent_of_the_mean_size": 48.9, "mean_absolute_difference_in_changes_between_members_as_percent_of_their_mean_size": 29.7}, "LC-ωPBE-D3(BJ) against ωB97M-V": {"on_each_member's_sign": {"agree": 2, "disagree": 0}, "on_each_pair's_order": {"agree": 1, "disagree": 0}, "mean_difference": 13.1, "mean_absolute_difference_as_percent_of_the_mean_size": 11.1, "mean_absolute_difference_in_changes_between_members_as_percent_of_their_mean_size": 8.4}, "ωB97M-V in C-PCM against ωB97M-V": {"on_each_member's_sign": {"agree": 2, "disagree": 0}, "on_each_pair's_order": {"agree": 1, "disagree": 0}, "mean_difference": 10.0, "mean_absolute_difference_as_percent_of_the_mean_size": 8.5, "mean_absolute_difference_in_changes_between_members_as_percent_of_their_mean_size": 53.5}}}, {"quantity": "the free energy of the whole reaction with the neutral reagent, between separate molecules with no explicit water at 25 °C, in kJ/mol", "methods_and_checks": ["Each cluster is a free molecule, whose name gives the bond that breaks after a dash, or as atoms 1 and 2 of its SMILES, and one step's rate isn't a film's etch rate. The functionals' values are def2-TZVPD single points by PySCF 2.15.1, in SMD water unless another continuum is named, on B3LYP-D4's structures, which a learned potential proposed, and with B3LYP-D4's vibrations. Any CCSD(T) is Psi4 1.11's DLPNO, with MP2's correction to the basis limit and ωB97M-V's solvation. The separate reactants are the cluster alone, and the etchant with its waters, each at 1 mol/L but for water, which is pure.", "Against eight measured equilibria, ωB97M-V's net reactions are 28 kJ/mol (109%) too favourable for the four in which HF replaces a borate's OH, and 6 (47%) off on average for the rest."], "members": [{"member": "Si(OH)₃–H", "ωB97M-V": -468.1, "PBE0-D3(BJ)": -462.2, "r²SCAN-D4": -459.3, "LC-ωPBE-D3(BJ)": -472.4, "CCSD(T)": -477.8, "ωB97M-V in C-PCM": -464.5}, {"member": "Si(GeH₃)₃–H", "ωB97M-V": -419.1, "PBE0-D3(BJ)": -412.2, "r²SCAN-D4": -407.7, "LC-ωPBE-D3(BJ)": -422.7, "CCSD(T)": -427.7, "ωB97M-V in C-PCM": -415.7}], "agreement": {"margin": 4.0, "all methods": {"on_each_member's_sign": {"agree": 2, "disagree": 0}, "on_each_pair's_order": {"agree": 1, "disagree": 0}}, "PBE0-D3(BJ) against ωB97M-V": {"on_each_member's_sign": {"agree": 2, "disagree": 0}, "on_each_pair's_order": {"agree": 1, "disagree": 0}, "mean_difference": 6.4, "mean_absolute_difference_as_percent_of_the_mean_size": 1.4, "mean_absolute_difference_in_changes_between_members_as_percent_of_their_mean_size": 2.0}, "r²SCAN-D4 against ωB97M-V": {"on_each_member's_sign": {"agree": 2, "disagree": 0}, "on_each_pair's_order": {"agree": 1, "disagree": 0}, "mean_difference": 10.1, "mean_absolute_difference_as_percent_of_the_mean_size": 2.3, "mean_absolute_difference_in_changes_between_members_as_percent_of_their_mean_size": 5.3}, "LC-ωPBE-D3(BJ) against ωB97M-V": {"on_each_member's_sign": {"agree": 2, "disagree": 0}, "on_each_pair's_order": {"agree": 1, "disagree": 0}, "mean_difference": -3.95, "mean_absolute_difference_as_percent_of_the_mean_size": 0.9, "mean_absolute_difference_in_changes_between_members_as_percent_of_their_mean_size": 1.4}, "CCSD(T) against ωB97M-V": {"on_each_member's_sign": {"agree": 2, "disagree": 0}, "on_each_pair's_order": {"agree": 1, "disagree": 0}, "mean_difference": -9.15, "mean_absolute_difference_as_percent_of_the_mean_size": 2.1, "mean_absolute_difference_in_changes_between_members_as_percent_of_their_mean_size": 2.2}, "ωB97M-V in C-PCM against ωB97M-V": {"on_each_member's_sign": {"agree": 2, "disagree": 0}, "on_each_pair's_order": {"agree": 1, "disagree": 0}, "mean_difference": 3.5, "mean_absolute_difference_as_percent_of_the_mean_size": 0.8, "mean_absolute_difference_in_changes_between_members_as_percent_of_their_mean_size": 0.4}}}]}